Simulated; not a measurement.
{"formula": "Sr(H2SO4)(HSO4)2", "space_group": "P-1", "property": "band gap", "method": {"name": "HSE06, without phonons or spin–orbit coupling, but for the values that name the coupling", "program": "dft"}, "notes": ["Coordinates of k are in the reciprocal axes of the conventional cell."], "values": {"band_gap_eV": 8.09, "gap_type": "indirect", "valence_top_at": "zone-boundary point k = (0.5, 0.5, 0.5)", "conduction_bottom_at": "Γ", "least_direct_gap_eV": 8.13, "least_direct_gap_at": "Γ", "band_gap_with_spin_orbit_eV": 8.09}, "structure": {"cell": {"a": 5.993, "b": 8.373, "c": 9.951, "alpha": 81.84, "beta": 83.31, "gamma": 70.78}, "sites": [["Sr", "2i", 0.0015, 0.2613, 0.4431], ["H", "2i", 0.011, 0.9782, 0.8695], ["H", "2i", 0.2525, 0.5859, 0.122], ["H", "2i", 0.4449, 0.2195, 0.6653], ["H", "2i", 0.4994, 0.1539, 0.0773], ["S", "2i", 0.1241, 0.2227, 0.0595], ["S", "2i", 0.3412, 0.99, 0.6812], ["S", "2i", 0.3839, 0.5417, 0.3191], ["O", "2i", 0.0127, 0.7141, 0.057], ["O", "2i", 0.0436, 0.3142, 0.177], ["O", "2i", 0.151, 0.0318, 0.1018], ["O", "2i", 0.1609, 0.9704, 0.6034], ["O", "2i", 0.1797, 0.4975, 0.3903], ["O", "2i", 0.2892, 0.9496, 0.828], ["O", "2i", 0.2995, 0.1854, 0.6524], ["O", "2i", 0.3413, 0.7233, 0.3315], ["O", "2i", 0.3793, 0.2118, 0.0082], ["O", "2i", 0.3987, 0.5157, 0.167], ["O", "2i", 0.3906, 0.5683, 0.6363], ["O", "2i", 0.4166, 0.0994, 0.3609]], "relaxed_in": "r²SCAN+rVV10", "starting_structure": "a calculated one from the Materials Project"}, "ground_state": {"method": "r²SCAN+rVV10", "program": "dft", "energy_above_hull_meV_per_atom": 0, "band_gap_eV": 6.78, "magnetic_order": "none"}, "notes_on_the_results": {"notes": ["Spin–orbit coupling doesn't change the gap in r²SCAN on this structure, and so is taken not to change HSE06's."], "on_the_method": {"known_error": "In our tests on 19 crystals other than halides to which it gave over 6 eV, HSE06 missed the measured gap, mostly an edge of absorption, by 0.65 eV on average, and was usually too narrow."}}, "run_times": {"this_property": ["HSE06 single point with band energies (40 atoms, 18 k-points, bands at 6 k-points): 46 s on 16 vCPUs (AMD EPYC).", "r²SCAN single point, 2 runs (40 atoms): 9 s (24 k-points) and 16 s (96 k-points) on 16 vCPUs (AMD EPYC).", "r²SCAN single point with band energies, 2 runs (40 atoms, 24 k-points): 20 s (bands at 90 k-points) and 22 s (bands at 38 k-points) on 16 vCPUs (AMD EPYC).", "r²SCAN+SOC single point with band energies (40 atoms, 24 k-points, with a search for the band edges over many further k-points): 30 s on 16 vCPUs (AMD EPYC).", "Together these used 38 vCPU-minutes.", "Of these, the runs added for a study of the band edges with spin–orbit coupling (methods run: r²SCAN, r²SCAN+SOC) used 26 vCPU-minutes.", "A calculation may also rest on runs that weren't added for it."]}}